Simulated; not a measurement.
{"material": "amorphous SiO₂/largely crystalline HfO₂ with an oxide layer of 50% La and 50% Mg", "family": "dipole layers between amorphous silica and largely crystalline hafnia", "design": {"dopant": "La", "codopant": "Mg", "share": 50}, "added_cations_1e14_per_cm2": {"La": 3.63, "Mg": 3.63}, "method": "Learned potentials made this structure. NEP89 quenched the two films, and PET-MAD relaxed them, and then, with every mass set to 25 u, melted the middle of the stack at 5000 K, held it at 3200 K for 4.5 ps, cooled it to 1400 K in 9 ps and then to 100 K, and relaxed it. r²SCAN at 500 eV (PAW, Γ point, dipole correction) then relaxed it for up to 12 steps, towards 0.12 eV/Å. Atoms tagged 0 stayed where the potentials put them, and those tagged 2 moved as one body. The undoped stacks' and crystalline oxides' values were calculated beforehand in the DFT code, with the same PAW files. A threshold shift is the vacuum step of a blank, which is the same stack with a layer of HfO₂, less this stack's.", "check_against_measurements": "This method missed its check: for six elements, differences between mean shifts were 0.32 V off, where 0.25 was allowed and predicting no change gives 0.44. That supports a large change's direction, and not its size. The other quantities are unchecked.", "limits": "There is no silicon channel, gate metal or fixed charge, and the layer was put at the interface by hand. The potentials have no explicit long-range electrostatics. PET-MAD's energies favour large dipoles more than r²SCAN's do, so it probably exaggerates differences between layers. The slab's free faces can set its gap. The melt's height is fixed by an assumed volume for each oxide, which the added thickness mostly repeats.", "note": "This is one small glass. Its step scatters from glass to glass by 0.6 to 1.2 V, depending on the layer, so only the mean of many is a prediction. A state's shares are as the DFT code divides it among the atoms, and another division would give other shares.", "zero_of_the_shifts": "The blank only adds HfO₂ to HfO₂, which should shift nothing, yet its vacuum step lies 0.26 ± 0.05 V from that of the stack with no layer, for an unknown cause. So the zero of these shifts is unsure by about that much, and those from the blank were mostly more negative than the measured ones.", "threshold_shift_of_all_cells_V": {"mean": -0.512, "standard_error": 0.077, "cells": 128, "mean_from_the_stack_with_no_layer": -0.247}, "r2SCAN": {"vacuum_step_hafnia_less_silica_eV": -1.229, "slab_gap_eV": 3.922, "highest_filled_state_shares": {"Si": 0.02, "O": 0.94, "Hf": 0.02, "La": 0.03, "Mg": 0.0}, "lowest_empty_state_shares": {"Si": 0.0, "O": 0.39, "Hf": 0.61, "La": 0.0, "Mg": 0.0}, "threshold_shift_V": -0.167, "largest_force_left_eV_per_angstrom": 0.139, "dopants": {"La": {"effective_coordination_number": 3.91, "oxygen_bond_angstrom": 2.353, "share_of_its_oxygens_on_Si": 0.25, "share_of_its_oxygens_on_Hf": 0.75}, "Mg": {"effective_coordination_number": 4.21, "oxygen_bond_angstrom": 2.005, "share_of_its_oxygens_on_Si": 0.4, "share_of_its_oxygens_on_Hf": 0.73}}, "Si_O_Si_bridges": 43, "oxygens_on_one_Si": 10, "O_O_bonds": 0}, "structure_from_the_learned_potentials": {"cell_angstrom": [10.5, 10.5, 29.0], "elements": "Si O O Si O O O O O O O O O O Si O O O O Si O Si O Si O O O Si O O Si O Si Si O O O O O Si O O Si Si Si Si Si O O O O O O Si Si O O O Si Si Si Si O O O O O O Si Si O O O O Hf O O Hf Hf O O Hf O O O O O Hf Hf O O Hf Hf O O Hf O O O O O Hf O O O Hf Hf Hf O O Hf O O O Hf O O O O O O O O Hf O Hf Hf Hf Hf O O O O O O O O Hf Hf Hf Hf O O O O La O O O O Mg Mg La La La Mg O Mg O O O O", "tags": "100111110011010010000000101011011001100100010100000110010011110011111001221221222221111112221121211121212221121212221122112211212111221212221111111111111111111111", "positions_angstrom": [[5.762, 5.415, 10.117], [6.033, 1.217, 6.492], [3.886, 8.082, 8.808], [4.439, 4.136, 12.557], [1.077, 1.452, 12.044], [0.05, 6.185, 12.474], [10.022, 0.626, 10.08], [6.92, 4.304, 10.235], [4.447, 2.524, 8.219], [1.002, 2.716, 5.455], [3.163, 3.081, 12.645], [7.5, 2.036, 11.381], [8.086, 0.843, 8.178], [1.69, 7.874, 10.077], [3.244, 1.565, 8.748], [6.092, 9.52, 8.024], [1.217, 3.96, 11.366], [9.304, 9.105, 8.227], [6.905, 5.936, 6.221], [1.547, 9.244, 6.059], [5.449, 5.414, 8.471], [9.769, 4.477, 8.688], [0.288, 3.91, 7.588], [2.596, 6.413, 6.182], [5.818, 3.364, 12.879], [10.462, 9.365, 5.78], [8.084, 9.49, 10.398], [6.982, 0.121, 7.194], [3.977, 5.896, 16.298], [4.514, 4.862, 11.086], [2.14, 1.703, 6.07], [9.054, 4.139, 11.835], [4.93, 6.068, 15.039], [4.805, 9.402, 8.995], [7.857, 9.764, 6.126], [9.07, 3.211, 9.42], [2.4, 7.936, 12.829], [8.753, 5.523, 7.998], [1.642, 5.239, 5.584], [2.056, 2.598, 11.517], [5.622, 3.816, 6.319], [9.032, 7.354, 6.163], [8.516, 5.862, 6.434], [6.309, 1.868, 12.488], [4.952, 2.414, 6.668], [10.386, 0.384, 11.687], [9.152, 8.893, 6.592], [4.192, 6.049, 6.162], [2.104, 0.169, 5.518], [2.278, 7.878, 5.477], [9.487, 4.816, 5.573], [2.78, 2.128, 10.169], [0.402, 9.298, 11.713], [5.515, 5.344, 6.835], [2.284, 7.912, 8.559], [5.335, 9.461, 10.501], [2.138, 6.531, 7.737], [2.01, 1.713, 7.706], [8.852, 10.331, 9.262], [1.905, 8.689, 11.51], [10.453, 4.929, 11.496], [8.117, 3.375, 10.735], [3.814, 0.082, 8.586], [1.738, 9.137, 7.662], [10.255, 5.465, 9.935], [9.295, 0.456, 12.792], [6.316, 6.746, 10.887], [6.55, 6.027, 15.21], [4.487, 10.216, 11.66], [0.465, 4.179, 5.998], [3.65, 2.209, 5.72], [2.929, 9.961, 11.256], [7.259, 10.013, 23.478], [2.011, 3.002, 23.496], [7.242, 8.126, 19.283], [2.011, 10.006, 23.484], [4.455, 6.498, 23.545], [1.83, 8.217, 19.398], [5.884, 3.002, 22.004], [9.699, 3.005, 23.542], [7.259, 3.009, 23.472], [0.638, 10.007, 22.012], [9.7, 6.509, 23.536], [8.968, 4.475, 18.2], [4.21, 5.095, 13.84], [6.069, 10.028, 19.857], [3.154, 6.716, 19.134], [5.136, 2.997, 17.97], [7.37, 4.886, 19.409], [2.011, 6.509, 23.494], [4.455, 2.996, 23.54], [0.641, 3.008, 22.021], [2.131, 4.966, 19.409], [8.585, 6.572, 19.654], [10.024, 4.756, 21.726], [4.87, 10.044, 18.061], [2.047, 8.254, 21.532], [0.879, 10.074, 19.92], [5.637, 8.204, 18.012], [4.655, 2.584, 16.093], [7.296, 8.256, 21.527], [9.863, 6.403, 18.051], [10.022, 8.258, 21.72], [0.696, 6.475, 19.922], [2.05, 4.759, 21.539], [8.554, 8.257, 23.109], [3.303, 1.249, 23.117], [7.536, 1.047, 19.345], [3.02, 9.648, 18.647], [7.297, 4.764, 21.523], [2.135, 1.108, 19.342], [4.454, 9.999, 23.542], [4.648, 10.097, 16.049], [9.7, 10.007, 23.535], [8.55, 1.257, 23.106], [7.294, 1.257, 21.52], [1.964, 8.348, 15.513], [6.046, 6.443, 19.908], [10.023, 1.26, 21.722], [4.767, 1.25, 21.721], [3.641, 4.026, 18.676], [7.714, 8.026, 13.278], [4.773, 4.753, 21.729], [3.303, 8.248, 23.118], [6.501, 2.934, 19.76], [8.061, 7.387, 15.404], [8.551, 4.756, 23.109], [3.479, 9.21, 14.598], [5.885, 10.002, 22.01], [1.083, 2.994, 19.708], [6.129, 4.762, 17.882], [8.155, 7.514, 17.442], [2.047, 1.261, 21.532], [4.771, 8.25, 21.727], [8.482, 9.764, 19.057], [7.26, 6.508, 23.488], [0.39, 3.148, 15.826], [0.641, 6.507, 22.017], [5.89, 6.503, 22.015], [3.306, 4.75, 23.122], [10.483, 3.121, 17.711], [2.687, 0.443, 14.2], [0.465, 8.123, 17.943], [4.916, 9.478, 12.993], [6.376, 1.095, 17.638], [1.434, 6.491, 14.649], [9.813, 6.538, 15.743], [4.714, 7.5, 14.318], [9.095, 1.701, 18.266], [8.416, 9.403, 15.53], [5.802, 7.734, 12.656], [5.846, 1.113, 15.597], [2.437, 2.252, 15.322], [9.903, 10.054, 17.23], [8.737, 7.564, 11.19], [7.999, 10.031, 13.735], [6.69, 1.05, 13.825], [4.785, 6.314, 18.087], [1.293, 1.367, 17.554], [5.016, 1.234, 11.703], [4.046, 1.412, 18.85], [0.968, 5.015, 17.766]]}, "structure_after_r2SCAN": {"cell_angstrom": [10.5, 10.5, 29.0], "elements": "Si O O Si O O O O O O O O O O Si O O O O Si O Si O Si O O O Si O O Si O Si Si O O O O O Si O O Si Si Si Si Si O O O O O O Si Si O O O Si Si Si Si O O O O O O Si Si O O O O Hf O O Hf Hf O O Hf O O O O O Hf Hf O O Hf Hf O O Hf O O O O O Hf O O O Hf Hf Hf O O Hf O O O Hf O O O O O O O O Hf O Hf Hf Hf Hf O O O O O O O O Hf Hf Hf Hf O O O O La O O O O Mg Mg La La La Mg O Mg O O O O", "tags": "100111110011010010000000101011011001100100010100000110010011110011111001221221222221111112221121211121212221121212221122112211212111221212221111111111111111111111", "positions_angstrom": [[5.716, 5.348, 10.087], [6.033, 1.217, 6.492], [3.886, 8.082, 8.808], [4.412, 3.997, 12.392], [1.032, 1.462, 12.061], [-0.155, 6.081, 12.498], [10.001, 0.621, 10.094], [7.079, 4.488, 10.306], [4.447, 2.524, 8.219], [1.002, 2.716, 5.455], [3.171, 2.914, 12.611], [7.379, 1.98, 11.143], [8.086, 0.843, 8.178], [1.592, 7.842, 10.008], [3.244, 1.565, 8.748], [6.092, 9.52, 8.024], [1.286, 4.012, 11.442], [9.304, 9.105, 8.227], [6.905, 5.936, 6.221], [1.547, 9.244, 6.059], [5.449, 5.414, 8.471], [9.769, 4.477, 8.688], [0.288, 3.91, 7.588], [2.596, 6.413, 6.182], [5.802, 3.279, 12.779], [10.462, 9.365, 5.78], [8.053, 9.475, 10.384], [6.982, 0.121, 7.194], [3.776, 5.564, 15.926], [4.495, 4.56, 10.864], [2.14, 1.703, 6.07], [9.148, 3.847, 11.8], [4.806, 5.904, 14.761], [4.805, 9.402, 8.995], [7.857, 9.764, 6.126], [9.02, 3.185, 9.307], [2.48, 7.805, 12.577], [8.753, 5.523, 7.998], [1.642, 5.239, 5.584], [2.014, 2.581, 11.492], [5.622, 3.816, 6.319], [9.032, 7.354, 6.163], [8.516, 5.862, 6.434], [6.24, 1.797, 12.294], [4.952, 2.414, 6.668], [10.357, 0.352, 11.701], [9.152, 8.893, 6.592], [4.192, 6.049, 6.162], [2.104, 0.169, 5.518], [2.278, 7.878, 5.477], [9.487, 4.816, 5.573], [2.695, 2.131, 10.129], [0.352, 9.268, 11.689], [5.515, 5.344, 6.835], [2.284, 7.912, 8.559], [5.274, 9.395, 10.534], [2.138, 6.531, 7.737], [2.01, 1.713, 7.706], [8.842, 10.325, 9.266], [1.835, 8.664, 11.413], [10.414, 4.839, 11.52], [8.124, 3.318, 10.657], [3.814, 0.082, 8.586], [1.738, 9.137, 7.662], [10.238, 5.396, 9.963], [9.254, 0.477, 12.792], [6.069, 6.737, 10.828], [6.409, 5.7, 14.904], [4.343, 10.205, 11.603], [0.465, 4.179, 5.998], [3.65, 2.209, 5.72], [2.811, 9.974, 11.115], [6.858, 9.752, 23.037], [1.61, 2.741, 23.054], [6.838, 7.901, 18.869], [1.611, 9.746, 23.042], [4.054, 6.238, 23.103], [1.46, 7.973, 18.978], [5.483, 2.742, 21.563], [9.298, 2.745, 23.1], [6.858, 2.749, 23.03], [0.238, 9.747, 21.571], [9.3, 6.249, 23.094], [8.664, 4.229, 17.846], [4.145, 5.17, 13.425], [5.672, 9.8, 19.439], [2.784, 6.484, 18.727], [4.77, 2.771, 17.488], [7.007, 4.627, 18.986], [1.61, 6.249, 23.053], [4.054, 2.736, 23.098], [0.24, 2.748, 21.58], [1.788, 4.737, 18.984], [8.175, 6.334, 19.282], [9.623, 4.496, 21.285], [4.474, 9.83, 17.672], [1.646, 7.994, 21.091], [0.464, 9.828, 19.48], [5.235, 7.984, 17.589], [4.323, 2.335, 15.619], [6.895, 7.996, 21.086], [9.471, 6.185, 17.705], [9.621, 7.998, 21.279], [0.315, 6.219, 19.503], [1.65, 4.499, 21.098], [8.153, 7.997, 22.668], [2.902, 0.989, 22.676], [7.159, 0.827, 18.909], [2.643, 9.44, 18.317], [6.896, 4.504, 21.082], [1.744, 0.853, 18.919], [4.053, 9.739, 23.101], [4.103, 10.006, 15.716], [9.299, 9.747, 23.094], [8.149, 0.996, 22.665], [6.893, 0.997, 21.079], [1.87, 7.602, 15.412], [5.648, 6.179, 19.466], [9.622, 1.0, 21.281], [4.367, 0.99, 21.279], [3.298, 3.83, 18.225], [7.519, 7.911, 13.01], [4.372, 4.493, 21.288], [2.902, 7.988, 22.676], [6.104, 2.687, 19.328], [7.776, 7.169, 15.065], [8.15, 4.496, 22.668], [3.06, 8.742, 14.388], [5.484, 9.742, 21.568], [0.702, 2.765, 19.227], [5.82, 4.498, 17.442], [7.786, 7.321, 17.09], [1.646, 1.001, 21.091], [4.37, 7.99, 21.285], [8.086, 9.546, 18.703], [6.86, 6.248, 23.047], [0.3, 3.111, 15.429], [0.241, 6.247, 21.576], [5.489, 6.243, 21.573], [2.905, 4.49, 22.681], [10.158, 2.908, 17.28], [1.834, -0.248, 14.105], [0.097, 7.878, 17.554], [4.646, 9.526, 12.994], [5.996, 0.848, 17.223], [1.159, 5.67, 14.848], [9.458, 6.241, 15.499], [4.763, 7.454, 14.291], [8.707, 1.506, 17.804], [8.096, 9.21, 15.247], [5.545, 7.764, 12.477], [5.506, 0.806, 15.193], [2.104, 1.678, 14.956], [9.542, 9.822, 16.897], [8.553, 7.416, 11.024], [7.889, 9.906, 13.462], [6.595, 0.9, 13.571], [4.442, 6.063, 17.73], [0.867, 1.102, 17.13], [4.913, 1.21, 11.525], [3.626, 1.221, 18.376], [0.645, 4.85, 17.329]]}, "run_times": ["melt and quench of 2 cells with the learned potential PET-MAD, 64 runs (162 atoms): 2,331 to 4,431 s each on 4 vCPUs (AMD EPYC, Intel Xeon).", "r²SCAN relaxation, 128 runs (162 atoms): 132 to 919 s each on 16 vCPUs (AMD EPYC, Intel Xeon).", "HSE06 single point, 4 runs (162 atoms): 407 to 680 s each on 16 vCPUs (AMD EPYC, Intel Xeon)."]}